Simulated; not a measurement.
{"formula": "SrIn2Te2Se2", "space_group": "Cccm", "property": "band gap", "method": {"name": "HSE06, without phonons or spin–orbit coupling, but for the values that name the coupling", "program": "dft", "known_error": "In our tests on 150 semiconductors to which it gave 1 to 4 eV, HSE06 missed the measured gap by 0.3 eV on average, and was up to about 1 eV too narrow in ionic ones."}, "notes": ["HSE06's band edges were sought on its k-mesh, at points where the ground state's bands lie at or near their edges, and where its own levels pointed to a narrower gap. So a place that symmetry doesn't fix is usually taken from those bands, and is only rough.", "The change that spin–orbit coupling makes to the gap is from HSE06 made self-consistent with it.", "In our tests on 16 gaps under 4 eV, HSE06 with the coupling was 0.2 eV narrower than measured on average, and it can be 1 eV narrower in an ionic crystal.", "Coordinates of k are in the reciprocal axes of the conventional cell."], "values": {"band_gap_eV": 2.15, "gap_type": "indirect", "valence_top_at": "near k = (0, 0, 0.39)", "conduction_bottom_at": "near k = (0.53, 0, 0)", "least_direct_gap_eV": 2.57, "least_direct_gap_at": "near k = (0.53, 0, 0)", "band_gap_with_spin_orbit_eV": 2.06, "least_direct_gap_with_spin_orbit_eV": 2.45}, "structure": {"cell": {"a": 6.984, "b": 11.494, "c": 11.385}, "sites": [["Sr", "4a", 0, 0, 0.25], ["In", "8l", 0.0122, 0.263, 0], ["Te", "8l", 0.2348, 0.9342, 0], ["Se", "8k", 0.25, 0.25, 0.1774]], "relaxed_in": "r²SCAN+rVV10", "starting_structure": "a calculated one, made by putting other elements into a structure from the Materials Project or the Crystallography Open Database and relaxing it with the learned potential PET-OMat"}, "ground_state": {"method": "r²SCAN+rVV10", "program": "dft", "energy_above_hull_meV_per_atom": 40, "band_gap_eV": 1.73, "band_gap_with_spin_orbit_eV": 1.66, "magnetic_order": "none"}, "run_times": {"this_property": ["HSE06 single point with band energies, 2 runs (14 atoms): 19 s (12 k-points, bands at 2 k-points) and 40 s (24 k-points, bands at 6 k-points) on 16 vCPUs (Intel Xeon).", "HSE06+SOC single point with band energies (14 atoms, 12 k-points, bands at 2 k-points): 61 s on 32 vCPUs (AMD EPYC).", "Together these used 48 vCPU-minutes."]}}